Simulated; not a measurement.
{"formula": "HoAuSn", "space_group": "F-43m", "property": "elastic stiffness", "method": {"name": "r²SCAN, from the stresses under strains of about 1% with the atoms relaxed, at 0 K", "program": "our DFT code", "known_error": "In our tests of r²SCAN on semiconductors and insulators without moments, the bulk modulus was typically 6% from the measured one (167 crystals), and the shear modulus 4%, mostly too high (57)."}, "notes": ["The constants are the independent ones, in Voigt's notation.", "The first three moduli are a polycrystal's, as Hill's means of Reuss's and Voigt's bounds, and they give the sound speeds and the Debye temperature. The hydrostatic bulk modulus is a single crystal's, in the limit of zero pressure. The minimum conductivity is Cahill's estimate of what vibrations alone would carry in the same solid fully disordered, at high temperature, and isn't the crystal's.", "An elastically stable crystal can still have unstable vibrations.", "With 4f held in the core, any softening from those electrons' order or their response to a strain is left out. In our tests on 19 such crystals of trivalent lanthanides, eight of them elements, the bulk modulus was typically 4% from the measured one.", "The values leave out spin–orbit coupling.", "The remaining notes are on the crystal's structure and ground state.", "Ho is calculated as trivalent, with its 4f electrons held in the core, so their moment and levels are left out. Its PAW file is pslibrary's, regenerated with an added f projector that was set by agreement with VASP.", "In an intermetallic compound, boride, carbide or silicide of a transition metal, the gap in r²SCAN can be too wide as well as too narrow.", "With spin–orbit coupling a gap in r²SCAN is usually too narrow, so it needn't be nearer the real one than the gap without.", "The ground state's values with spin–orbit coupling are our DFT code's without it, plus the changes that VASP finds in r²SCAN, since our DFT code can't add it with our PAW files that hold 4f electrons in the core."], "structure": {"cell": {"a": 6.657}, "sites": [["Ho", "4a", 0, 0, 0], ["Au", "4c", 0.25, 0.25, 0.25], ["Sn", "4b", 0.5, 0.5, 0.5]], "relaxed_in": "r²SCAN", "starting_structure": "a measured one from the Crystallography Open Database"}, "values": {"bulk_modulus_GPa": 92.6, "shear_modulus_GPa": 48.1, "young_modulus_GPa": 123, "poisson_ratio": 0.28, "elastically_stable": true, "elastic_constants_GPa": {"C11": 148, "C12": 64.9, "C44": 53.0}, "density_g_per_cm3": 10.8, "hydrostatic_bulk_modulus_GPa": 92.6, "bulk_modulus_bounds_GPa": [92.6, 92.6], "shear_modulus_bounds_GPa": [47.7, 48.4], "universal_anisotropy_index": 0.08, "bulk_over_shear_modulus": 1.93, "young_moduli_along_x_y_z_GPa": [108, 108, 108], "linear_compressibilities_along_x_y_z_per_TPa": [3.6, 3.6, 3.6], "longitudinal_sound_speed_km_per_s": 3.81, "transverse_sound_speed_km_per_s": 2.11, "mean_sound_speed_km_per_s": 2.35, "debye_temperature_K": 240, "minimum_lattice_thermal_conductivity_W_per_m_K": 0.53}, "ground_state": {"method": "r²SCAN", "program": "our DFT code", "energy_above_hull_meV_per_atom": 0, "magnetic_order_without_4f_moments": "none"}, "run_times": {"this_property": ["Our DFT code, r²SCAN relaxation in a fixed cell for the elastic constants, 2 runs (3 atoms, 16×16×16 k-mesh, 4 steps): 57 s each on 16 vCPUs (AMD EPYC)."]}}